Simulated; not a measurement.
{"formula": "Th2Se3", "space_group": "Pnma", "property": "relaxed structure and formation energy", "method": {"name": "r²SCAN+rVV10", "program": "our DFT code", "known_error": "On compounds with a large volume per atom in our tests, it missed measured formation enthalpies by 0.06 eV per atom and volumes by 1.7% on average. Its competing phases and elements may have used any of our builds. Put on one zero, their energies agreed within 0.13 meV per atom in nine of ten, but about one magnetic run in fifty ended in another state."}, "notes": ["A learned potential took the relaxation's first steps, and DFT finished it. No distortion of lower symmetry was looked for, except any that an order of spins or orbitals brings, so the crystal may be unstable against one.", "The values with spin–orbit coupling rest on a further run, with no atom moved and the spins started along c. All the others leave it out. In our tests on ThN and ThTe, the coupling raised the formation energy by 0.01 eV per atom in our DFT code, but by 0.06 and 0.03 in VASP.", "The hull is built from a list of measured and predicted phases of these elements, in the same method. Most of those were relaxed by a learned potential and then loosely by DFT, which in a few left the potential's cell as it was.", "In our tests the cohesive energies of Th to Cm missed by up to 1 eV per atom.", "The states at the Fermi level are averaged over about 0.1 eV.", "A label such as Th1 counts that element's sites, in the structure's order.", "The formation energy is relative to fcc Th and trigonal Se.", "Thorium has no stable isotope, so this crystal is radioactive."], "caution": "Some of these results are doubtful; see the notes after them.", "structure": {"cell": {"a": 11.304, "b": 4.039, "c": 11.448}, "sites": [["Th", "4c", 0.023, 0.25, 0.1843], ["Th", "4c", 0.1979, 0.25, 0.5157], ["Se", "4c", 0.1225, 0.25, 0.9442], ["Se", "4c", 0.2835, 0.25, 0.205], ["Se", "4c", 0.4466, 0.25, 0.8779]], "relaxed_in": "r²SCAN+rVV10", "before_relaxation": {"source": "a calculated one from the Materials Project", "space_group": "Pnma", "cell": {"a": 11.326, "b": 4.054, "c": 11.54}, "sites": [["Th", "4c", 0.0236, 0.25, 0.1844], ["Th", "4c", 0.1973, 0.25, 0.5165], ["Se", "4c", 0.1224, 0.25, 0.945], ["Se", "4c", 0.2848, 0.25, 0.2033], ["Se", "4c", 0.4456, 0.25, 0.8777]]}}, "values": {"formation_energy_eV_per_atom": -1.975, "energy_above_hull_meV_per_atom": 0, "cohesive_energy_eV_per_atom": 6.14, "band_gap_eV": 0.0, "states_at_fermi_level_per_eV_per_atom": 0.46, "unenhanced_sommerfeld_coefficient_mJ_per_K2_per_mol_of_atoms": 1.09, "density_g_per_cm3": 8.91, "volume_Å3_per_atom": 26.13, "magnetic_order": "ferromagnetic", "kind_of_order_is_decided_in_this_method": false, "net_moment_μB_per_formula_unit": 0.28, "formation_energy_with_spin_orbit_eV_per_atom": -1.969, "band_gap_with_spin_orbit_eV": 0.0, "states_at_fermi_level_with_spin_orbit_per_eV_per_atom": 0.46, "dimensions_of_bonding": 3, "is_polar": false, "nearest_neighbours_Å": {"Th–Se": 2.95}, "neighbours": {"Th1": "7 Se at 2.95 to 3.02 Å", "Th2": "8 Se (7 at 2.97 to 3.09 and 1 at 3.69 Å)", "Se1": "5 Th (1 at 2.97, 2 at 2.98 and 2 at 2.99 Å)", "Se2": "5 Th (4 at 2.95 to 2.99 and 1 at 3.69 Å)", "Se3": "5 Th (2 at 3.02, 2 at 3.04 and 1 at 3.09 Å)"}, "lowest_mixture_of_other_formulas": [{"formula": "Th7Se12", "space_group": "P-6", "share_of_atoms": 0.76, "formation_energy_eV_per_atom": -2.038, "structure_is_from": "the Materials Project"}, {"formula": "ThSe", "space_group": "P4/nmm", "share_of_atoms": 0.24, "formation_energy_eV_per_atom": -1.748, "structure_is_from": "our own calculations"}], "energy_above_that_mixture_meV_per_atom": -7}, "measured": ["Measured: formation enthalpy -936 kJ/mol (298 K, static bomb calorimetry)."], "notes_on_the_results": {"notes": ["Through its 7 Se, Th1 shares faces with 2 Th, edges with 8 Th, and corners with 6 Th. Through its 8 Se, Th2 shares faces with 4 Th, edges with 6 Th, and corners with 8 Th.", "Learned potentials relaxed some other structures of this formula and put them higher, and DFT didn't calculate them. The nearest are in space groups I-42d and C2/m, and are estimated to lie about 85 and 135 meV per atom higher.", "The relaxed crystal is itself among the listed phases, one from the Materials Project, and the Materials Project or the COD lists a sample in its space group.", "The magnetic order is undecided, since a rougher run with opposed spins, which are slight within the atomic spheres, ended near or below parallel spins and wasn't followed up. DFT often gives a metal weak moments that the real one lacks, so this one's may not be real."]}, "run_times": {"relaxation_and_ground_state": ["Our DFT code, r²SCAN+rVV10 single point (20 atoms, 20 k-points, spin-polarised): 55 s on 4 vCPUs (AMD EPYC).", "Our DFT code, r²SCAN+rVV10 single point, 9 runs (20 atoms): from 12 s (84 k-points, light settings) to 1.9 min (84 k-points, spin-polarised, light settings) on 16 vCPUs, summing to 7.6 min.", "Our DFT code, r²SCAN+rVV10 relaxation (20 atoms, 84 k-points, spin-polarised, 6 steps): 82 s on 16 vCPUs (AMD EPYC).", "Our DFT code, r²SCAN+rVV10 single point with band energies (20 atoms, 162 k-points, bands at 111 k-points, spin-polarised): 1.8 min on 16 vCPUs (AMD EPYC).", "Our DFT code, r²SCAN+rVV10 single point with density of states (20 atoms, 63 k-points, 504-point k-mesh for the density of states, spin-polarised): 68 s on 16 vCPUs (AMD EPYC).", "Our DFT code, r²SCAN+rVV10+SOC single point with density of states (20 atoms, 63 k-points, 504-point k-mesh for the density of states): 4.1 min on 16 vCPUs (AMD EPYC).", "Together these used 4.3 vCPU-hours."]}}